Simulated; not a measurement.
{"formula": "ScHf3", "space_group": "Imm2", "property": "relaxed structure and formation energy", "method": {"name": "r²SCAN", "program": "dft", "known_error": "On alloys and other crystals with few anions or none in our tests, it missed measured formation enthalpies by 0.05 eV per atom and volumes by 1.5% on average. Its competing phases and elements may have used any of our builds. Put on one zero, their energies agreed within 0.13 meV per atom in nine of ten, but about one magnetic run in fifty ended in another state."}, "notes": ["A learned potential took the relaxation's first steps, and DFT finished it. No distortion of lower symmetry was looked for, except any that an order of spins or orbitals brings, so the crystal may be unstable against one.", "The values with spin–orbit coupling rest on a further run, with no atom moved. All the others leave it out.", "The hull is built from a list of measured and predicted phases of these elements, in the same method. Most of those were relaxed by a learned potential and then loosely by DFT, which in a few left the potential's cell as it was.", "In our tests the cohesive energies of 22 transition metals missed by 0.4 eV per atom on average, and a compound carries its elements' errors in proportion.", "The states at the Fermi level are averaged over about 0.1 eV.", "A label such as Hf1 counts that element's sites, in the structure's order.", "The formation energy is relative to hcp Sc (ferromagnetic in r²SCAN, unlike the real metal; the moments lower that metal by about 40 meV per Sc atom) and hcp Hf."], "values": {"formation_energy_eV_per_atom": 0.004, "energy_above_hull_meV_per_atom": 10, "cohesive_energy_eV_per_atom": 5.77, "band_gap_eV": 0.0, "states_at_fermi_level_per_eV_per_atom": 0.63, "unenhanced_sommerfeld_coefficient_mJ_per_K2_per_mol_of_atoms": 1.48, "density_g_per_cm3": 10.63, "volume_Å3_per_atom": 22.66, "magnetic_order": "none", "formation_energy_with_spin_orbit_eV_per_atom": 0.002, "band_gap_with_spin_orbit_eV": 0.0, "states_at_fermi_level_with_spin_orbit_per_eV_per_atom": 0.64, "dimensions_of_bonding": 3, "is_polar": true, "nearest_neighbours_Å": {"Sc–Hf": 3.12, "Hf–Hf": 3.13}, "neighbours": {"Sc": "10 Hf at 3.12 to 3.24 Å and 2 Sc at 3.22 Å [anticuboctahedron]", "Hf1": "8 Hf (4 at 3.13, 2 at 3.14 and 2 at 3.22 Å) and 4 Sc (2 at 3.21 and 2 at 3.24 Å) [anticuboctahedron]", "Hf2": "3 Sc (1 at 3.12 and 2 at 3.14 Å) and 9 Hf at 3.13 to 3.23 Å [anticuboctahedron]"}, "lowest_mixture_of_other_formulas": [{"formula": "ScHf5", "space_group": "P-62m", "share_of_atoms": 0.9, "formation_energy_eV_per_atom": -0.006, "structure_is_from": "the Materials Project"}, {"formula": "Sc", "share_of_atoms": 0.1}], "energy_above_that_mixture_meV_per_atom": 10}, "structure": {"cell": {"a": 3.217, "b": 10.079, "c": 5.591}, "sites": [["Sc", "2a", 0, 0, 0], ["Hf", "2b", 0, 0.5, 0.0031], ["Hf", "4d", 0, 0.2497, 0.6694]], "relaxed_in": "r²SCAN", "before_relaxation": {"source": "a calculated one from the Alexandria database", "space_group": "Imm2", "cell": {"a": 3.212, "b": 10.092, "c": 5.584}, "sites": [["Sc", "2a", 0, 0, 0], ["Hf", "2b", 0, 0.5, 0.0027], ["Hf", "4d", 0, 0.2496, 0.6699]]}}, "notes_on_the_results": {"notes": ["Another structure of this formula, one from the Materials Project in space group P6_3/mmc, lies 2 meV per atom above the crystal, which counts as a tie, and has nearly the same volume.", "No lower state came from starting with parallel or opposed spins."]}, "run_times": {"relaxation_and_ground_state": ["The learned potential PET-MAD, first guess at the structure, which DFT may not use (4 atoms): 19 s on 4 vCPUs (AMD EPYC).", "r²SCAN single point, 9 runs: from 8 s (4 atoms, 432 k-points, light settings) to 48 s (8 atoms, 200 k-points, spin-polarised, light settings) on 4 vCPUs (Intel Xeon), summing to 2.8 min.", "r²SCAN single point, 2 runs (8 atoms, spin-polarised, light settings): 10 s (216 k-points) and 10 s (240 k-points) on 16 vCPUs (AMD EPYC).", "r²SCAN relaxation (4 atoms, 432 k-points, 5 steps): 15 s on 4 vCPUs (Intel Xeon).", "r²SCAN relaxation (4 atoms, 2,304 k-points, 6 steps): 17 s on 16 vCPUs (AMD EPYC).", "r²SCAN single point with band energies (4 atoms, 480 k-points, bands at 372 k-points): 26 s on 4 vCPUs (Intel Xeon).", "r²SCAN single point with density of states (4 atoms, 1,944 k-points): 12 s on 16 vCPUs (AMD EPYC).", "r²SCAN+SOC single point with density of states (4 atoms, 1,944 k-points): 43 s on 16 vCPUs (Intel Xeon).", "Together these used 40 vCPU-minutes."]}}